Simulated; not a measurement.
{"formula": "Ti2NbCu2Zn5", "space_group": "P4/mbm", "property": "optical response and colour of a metal", "method": {"name": "r²SCAN", "program": "dft", "known_error": "In our tests on 21 metals, its reflectance near 633 nm missed the measured one by 4 percentage points in the median, but by 19 to 28 in copper, TiN and AuAl₂, and in an earlier test by 38 in VN."}, "notes": ["The spectrum is that of independent particles, without local fields or spin–orbit coupling. The free electrons' damping isn't calculated, but taken as 0.1 eV. The transitions between bands are smeared by 0.1 eV, and their lifetimes, which would smooth peaks and dips, are left out.", "A reflectance is a flat surface's at normal incidence, and the colour is that of its mirror reflection in daylight. They and ε are means over polarisations. The film is free-standing and has that mean ε, and the sunlight is AM1.5G. The sphere is far smaller than the wavelength, and a value for a range is a mean over photon energy.", "r²SCAN puts the filled d bands of Cu too high, so any transitions from them begin too low, in a true metal by some tenths of an eV.", "The lowest plasmon is taken as the first energy at which ε₁ rises through zero with an ε₂ under 2, or under 5 if that zero is sharp. The strongest peak of energy loss can lie far higher. Over 8 eV ε₁ often grazes zero, so the plasmon can be many eV wide, and another zero could have counted. Its energy hasn't been tested against measurement."], "values": {"unscreened_plasma_energy_of_free_electrons_eV": 2.2, "least_unscreened_plasma_energy_over_polarisations_eV": 2.1, "polarisation_of_plasmon_and_onset": "none, as they are those of the mean ε", "lowest_plasmon_eV": 14.66, "interband_onset_eV": null, "reflectance_percent": {"450 nm": 53, "550 nm": 56, "633 nm": 60, "650 nm": 60}, "permittivity_at_633_nm": {"ε1": -2.7, "ε2": 26}, "interband_ε2": {"0.5 eV": 47, "0.75 eV": 47, "1 eV": 44, "1.25 eV": 37, "1.5 eV": 30, "2 eV": 25, "3 eV": 13, "5 eV": 10}, "plasmonic_quality_−ε1/ε2_at_633_nm": 0.1, "colour_CIELAB": {"L*": 80, "a*": 1, "b*": 3, "C*": 3}, "sunlight_absorbed_by_an_opaque_piece_percent": 42, "daylight_through_a_10_nm_film_percent": 21, "width_of_hyperbolic_range_eV": 0.0, "absorption_of_a_small_sphere_in_water_um2_per_um3": {"400 to 700 nm": 15, "700 to 1350 nm": 4.0}, "mean_interband_ε2_from_800_to_2500_nm": 41}, "structure": {"cell": {"a": 8.435, "c": 4.045}, "sites": [["Ti", "4g", 0.1797, 0.6797, 0], ["Nb", "2a", 0, 0, 0], ["Cu", "4g", 0.3836, 0.8836, 0], ["Zn", "2c", 0, 0.5, 0.5], ["Zn", "8j", 0.062, 0.2097, 0.5]], "relaxed_in": "r²SCAN", "starting_structure": "a calculated one from the Alexandria database"}, "ground_state": {"method": "r²SCAN", "program": "dft", "energy_above_hull_meV_per_atom": 86, "magnetic_order": "none"}, "notes_on_the_results": {"notes": ["The free electrons' plasma energy is 2.20 eV (2.2 across c and 2.1 along c). The mean ε₁ first rises through zero at 0.27 eV, but with an ε₂ of 93 that is too damped to count as a plasmon. The lowest zero that is sharp, or has little loss, is the plasmon at 14.66 eV.", "Up to 8 eV, the mean ε₂ of the transitions between bands has a local peak of 12 at 5.8 eV. It is already over 1 at 0.3 eV, the lowest energy that is looked at, so no onset is given. A clear window, in which it stays under 1 just above the plasmon, is looked for only where the plasmon lies under 5 eV.", "At 633 nm, depending on the polarisation, it reflects 62% across c and 56% along c, a contrast of 6 points.", "The absorption of a small sphere of it in water has no strong, clear peak between 0.5 and 5 eV, but rises to 48 μm² per μm³ by 5 eV. The sphere's plasmon needs ε₁ near −3.5 and a small ε₂.", "From 5.28 eV to 5.90 eV, ε₁ is negative for one polarisation and positive for another, and that is the widest of several such stretches. But to count as hyperbolic it has to be larger in size than ε₂ in both, and no such range is 0.05 eV wide. Within that stretch it comes nearest at 5.60 eV, where ε is −1.1 + 12i across c and 0.87 + 9.6i along c."]}, "run_times": {"this_property": ["r²SCAN single point with independent-particle optics (20 atoms, 275 k-points, 255 bands, k·p interpolation between the k-points): 6.8 min on 4 vCPUs (Intel Xeon)."]}}